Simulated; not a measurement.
{"material": "amorphous SiO₂/largely crystalline HfO₂ with an oxide layer of Ba", "family": "dipole layers between amorphous silica and largely crystalline hafnia", "design": {"dopant": "Ba", "codopant": null, "share": 50}, "added_cations_1e14_per_cm2": {"Ba": 7.26}, "method": "Learned potentials made this structure. NEP89 quenched the two films, and PET-MAD relaxed them, and then, with every mass set to 25 u, melted the middle of the stack at 5000 K, held it at 3200 K for 4.5 ps, cooled it to 1400 K in 9 ps and then to 100 K, and relaxed it. r²SCAN at 500 eV (PAW, Γ point, dipole correction) then relaxed it for up to 12 steps, towards 0.12 eV/Å. Atoms tagged 0 stayed where the potentials put them, and those tagged 2 moved as one body. The undoped stacks' and crystalline oxides' values were calculated beforehand in the DFT code, with the same PAW files. A threshold shift is the vacuum step of a blank, which is the same stack with a layer of HfO₂, less this stack's.", "check_against_measurements": "This method missed its check: for six elements, differences between mean shifts were 0.32 V off, where 0.25 was allowed and predicting no change gives 0.44. That supports a large change's direction, and not its size. The other quantities are unchecked. No measured shift was compared for Ba.", "limits": "There is no silicon channel, gate metal or fixed charge, and the layer was put at the interface by hand. The potentials have no explicit long-range electrostatics. PET-MAD's energies favour large dipoles more than r²SCAN's do, so it probably exaggerates differences between layers. The slab's free faces can set its gap. The melt's height is fixed by an assumed volume for each oxide, which the added thickness mostly repeats.", "note": "This is one small glass. Its step scatters from glass to glass by 0.6 to 1.2 V, depending on the layer, so only the mean of many is a prediction. A state's shares are as the DFT code divides it among the atoms, and another division would give other shares.", "zero_of_the_shifts": "The blank only adds HfO₂ to HfO₂, which should shift nothing, yet its vacuum step lies 0.26 ± 0.05 V from that of the stack with no layer, for an unknown cause. So the zero of these shifts is unsure by about that much, and those from the blank were mostly more negative than the measured ones.", "threshold_shift_of_all_cells_V": {"mean": -1.329, "standard_error": 0.079, "cells": 126, "mean_from_the_stack_with_no_layer": -1.066}, "r2SCAN": {"vacuum_step_hafnia_less_silica_eV": -1.241, "slab_gap_eV": 3.434, "highest_filled_state_shares": {"Si": 0.04, "O": 0.95, "Hf": 0.0, "Ba": 0.02}, "lowest_empty_state_shares": {"Si": 0.0, "O": 0.4, "Hf": 0.56, "Ba": 0.04}, "threshold_shift_V": -0.303, "largest_force_left_eV_per_angstrom": 0.119, "dopants": {"Ba": {"effective_coordination_number": 5.46, "oxygen_bond_angstrom": 2.717, "share_of_its_oxygens_on_Si": 0.49, "share_of_its_oxygens_on_Hf": 0.54}}, "Si_O_Si_bridges": 45, "oxygens_on_one_Si": 7, "O_O_bonds": 0}, "structure_from_the_learned_potentials": {"cell_angstrom": [10.5, 10.5, 30.0], "elements": "Si O Si Si Si O O O O Si O O Si O O O O O Si O O Si O O Si Si O Si O Si O O O O Si O O Si O Si O O O Si Si O Si Si Si O Si O O O Si O O O O O O O O Si O O O O O Si O O Hf O Hf O O O O O O Hf O O O Hf Hf O Hf O O Hf Hf Hf O O Hf O Hf O O Hf Hf Hf O Hf O O O Hf O O Hf Hf Hf O O O O O O Hf O O Hf O O O O O O O O O O Hf O O Hf Hf O O O O Ba O Ba O O Ba O O Ba Ba O Ba Ba O O Ba", "tags": "0000100111000100000111001101100111011011100001101100001110011011110010002212121222122121222221112111211221222211221221211221112222211111121111111111111111111111", "positions_angstrom": [[8.664, 9.329, 6.484], [10.185, 8.838, 6.423], [7.684, 6.596, 6.337], [7.259, 2.282, 8.763], [8.37, 7.105, 11.706], [2.057, 10.131, 6.405], [5.978, 1.662, 7.97], [2.344, 5.796, 11.473], [4.436, 6.962, 12.47], [2.778, 2.371, 9.324], [9.453, 3.037, 5.491], [3.985, 9.291, 7.881], [4.941, 5.082, 6.51], [10.051, 10.058, 10.18], [10.035, 4.465, 7.74], [1.264, 8.725, 8.469], [8.048, 9.364, 8.004], [1.68, 3.224, 8.537], [7.469, 8.053, 8.804], [0.933, 8.989, 13.572], [3.583, 7.316, 9.778], [1.947, 9.906, 12.666], [6.226, 5.941, 5.994], [8.746, 0.332, 5.874], [5.201, 4.328, 9.406], [3.786, 6.374, 11.064], [8.416, 2.32, 7.648], [9.146, 0.768, 10.86], [4.196, 3.098, 9.468], [5.539, 1.998, 6.424], [4.389, 0.881, 6.153], [9.061, 8.055, 12.848], [0.395, 7.507, 10.582], [7.868, 1.358, 9.965], [3.386, 0.126, 7.195], [2.294, 2.152, 10.849], [0.529, 4.855, 10.185], [2.026, 5.938, 6.358], [8.493, 0.526, 12.305], [5.7, 6.328, 13.37], [6.73, 3.685, 9.46], [6.88, 1.986, 5.501], [7.811, 8.13, 5.736], [4.512, 8.522, 9.182], [0.859, 4.606, 8.654], [10.131, 2.086, 11.005], [1.034, 2.236, 11.856], [1.22, 8.806, 6.848], [0.594, 6.049, 11.328], [4.922, 5.231, 10.71], [9.922, 4.499, 6.111], [8.8, 5.603, 5.715], [1.813, 5.718, 7.959], [5.887, 7.891, 8.663], [10.433, 7.702, 13.711], [0.934, 3.381, 12.942], [7.012, 6.511, 12.387], [4.932, 5.23, 8.114], [3.539, 5.602, 5.892], [1.95, 9.467, 11.094], [1.171, 0.843, 12.738], [0.9, 5.006, 5.594], [4.874, 9.504, 10.392], [0.796, 8.967, 10.025], [7.935, 7.971, 10.382], [0.628, 6.387, 13.023], [4.967, 3.49, 6.2], [1.839, 7.519, 6.105], [9.297, 5.808, 11.497], [8.409, 1.913, 6.077], [7.998, 6.759, 7.952], [3.024, 1.074, 8.438], [6.188, 5.197, 22.984], [7.3, 3.447, 22.693], [7.794, 8.912, 19.326], [10.021, 10.445, 22.496], [6.815, 7.698, 18.011], [7.63, 1.698, 24.507], [6.555, 5.508, 16.814], [4.822, 1.694, 24.459], [10.02, 3.44, 22.491], [3.524, 10.444, 24.082], [3.381, 6.266, 16.32], [2.052, 10.444, 22.69], [7.301, 10.449, 22.694], [10.396, 6.914, 20.042], [0.936, 1.694, 22.973], [1.244, 6.42, 18.476], [0.938, 8.694, 22.975], [2.38, 8.695, 24.505], [2.379, 1.697, 24.498], [8.776, 3.444, 24.08], [0.938, 5.193, 22.974], [4.829, 0.309, 19.568], [5.92, 1.737, 20.81], [9.891, 8.63, 18.812], [6.189, 8.698, 22.982], [8.754, 4.76, 18.565], [7.066, 5.652, 18.829], [8.391, 6.948, 20.006], [4.772, 10.447, 22.499], [2.869, 5.272, 18.007], [4.682, 7.398, 20.412], [8.775, 10.447, 24.082], [7.632, 5.195, 24.509], [1.722, 3.45, 20.359], [10.074, 1.695, 24.452], [4.822, 5.196, 24.458], [2.05, 6.944, 22.691], [6.186, 1.698, 22.983], [4.209, 8.878, 16.365], [5.99, 5.367, 20.782], [3.524, 6.943, 24.083], [3.522, 3.444, 24.082], [5.258, 7.154, 16.607], [10.019, 6.943, 22.492], [4.822, 8.694, 24.455], [2.197, 1.064, 15.846], [2.379, 5.194, 24.504], [6.475, 10.33, 18.736], [8.828, 0.16, 19.916], [8.778, 6.945, 24.083], [7.632, 8.701, 24.509], [0.751, 1.723, 20.835], [2.49, 1.869, 17.672], [8.455, 3.165, 14.801], [4.771, 6.945, 22.499], [10.074, 5.192, 24.448], [4.771, 3.445, 22.5], [2.051, 3.446, 22.687], [10.074, 8.69, 24.451], [6.275, 8.497, 20.787], [0.862, 8.534, 20.864], [3.826, 9.076, 19.884], [6.204, 3.685, 18.828], [4.985, 3.517, 20.337], [0.706, 5.125, 20.854], [7.3, 6.948, 22.699], [0.224, 10.295, 20.057], [3.937, 0.068, 15.423], [1.339, 3.51, 18.458], [5.478, 4.782, 13.723], [4.224, 0.856, 17.633], [4.544, 6.482, 18.611], [7.856, 3.671, 12.396], [1.239, 0.401, 18.448], [5.978, 9.805, 12.46], [3.442, 2.141, 19.775], [3.39, 3.61, 16.944], [2.781, 4.785, 14.056], [3.325, 4.727, 20.036], [10.216, 7.47, 15.267], [8.526, 2.681, 20.199], [1.455, 8.536, 17.011], [3.337, 9.978, 13.48], [6.04, 3.003, 16.218], [9.15, 5.231, 16.111], [5.5, 0.905, 14.751], [5.852, 7.308, 14.643], [9.783, 1.142, 14.568]]}, "structure_after_r2SCAN": {"cell_angstrom": [10.5, 10.5, 30.0], "elements": "Si O Si Si Si O O O O Si O O Si O O O O O Si O O Si O O Si Si O Si O Si O O O O Si O O Si O Si O O O Si Si O Si Si Si O Si O O O Si O O O O O O O O Si O O O O O Si O O Hf O Hf O O O O O O Hf O O O Hf Hf O Hf O O Hf Hf Hf O O Hf O Hf O O Hf Hf Hf O Hf O O O Hf O O Hf Hf Hf O O O O O O Hf O O Hf O O O O O O O O O O Hf O O Hf Hf O O O O Ba O Ba O O Ba O O Ba Ba O Ba Ba O O Ba", "tags": "0000100111000100000111001101100111011011100001101100001110011011110010002212121222122121222221112111211221222211221221211221112222211111121111111111111111111111", "positions_angstrom": [[8.664, 9.329, 6.484], [10.185, 8.838, 6.423], [7.684, 6.596, 6.337], [7.259, 2.282, 8.763], [8.331, 7.108, 11.656], [2.057, 10.131, 6.405], [5.978, 1.662, 7.97], [2.295, 5.816, 11.415], [4.396, 7.059, 12.305], [2.779, 2.373, 9.322], [9.453, 3.037, 5.491], [3.985, 9.291, 7.881], [4.941, 5.082, 6.51], [9.967, 10.019, 10.131], [10.035, 4.465, 7.74], [1.264, 8.725, 8.469], [8.048, 9.364, 8.004], [1.68, 3.224, 8.537], [7.469, 8.053, 8.804], [0.908, 9.032, 13.483], [3.544, 7.312, 9.682], [1.852, 9.993, 12.545], [6.226, 5.941, 5.994], [8.746, 0.332, 5.874], [5.195, 4.317, 9.401], [3.728, 6.388, 10.974], [8.416, 2.32, 7.648], [9.106, 0.758, 10.796], [4.212, 3.071, 9.465], [5.539, 1.998, 6.424], [4.389, 0.881, 6.153], [9.01, 8.088, 12.766], [0.366, 7.516, 10.549], [7.789, 1.304, 9.942], [3.386, 0.126, 7.195], [2.268, 2.213, 10.853], [0.495, 4.852, 10.171], [2.026, 5.938, 6.358], [8.525, 0.625, 12.286], [5.636, 6.427, 13.205], [6.735, 3.692, 9.455], [6.88, 1.986, 5.501], [7.811, 8.13, 5.736], [4.512, 8.522, 9.182], [0.859, 4.606, 8.654], [10.093, 2.078, 10.742], [0.896, 2.264, 11.72], [1.22, 8.806, 6.848], [0.552, 6.064, 11.295], [4.854, 5.218, 10.687], [9.922, 4.499, 6.111], [8.8, 5.603, 5.715], [1.813, 5.718, 7.959], [5.887, 7.891, 8.663], [10.385, 7.762, 13.62], [0.623, 3.417, 12.774], [6.988, 6.436, 12.272], [4.932, 5.23, 8.114], [3.539, 5.602, 5.892], [1.901, 9.523, 10.996], [0.989, 0.875, 12.596], [0.9, 5.006, 5.594], [4.851, 9.499, 10.387], [0.739, 8.973, 9.985], [7.921, 7.999, 10.362], [0.582, 6.419, 12.986], [4.967, 3.49, 6.2], [1.839, 7.519, 6.105], [9.282, 5.833, 11.444], [8.409, 1.913, 6.077], [7.998, 6.759, 7.952], [3.024, 1.074, 8.438], [5.634, 5.502, 22.455], [6.745, 3.752, 22.164], [7.325, 9.291, 18.847], [9.467, 10.75, 21.967], [6.372, 8.038, 17.599], [7.076, 2.003, 23.978], [6.398, 5.8, 16.514], [4.267, 1.999, 23.93], [9.466, 3.745, 21.963], [2.969, 10.749, 23.554], [3.094, 6.505, 15.844], [1.497, 10.748, 22.162], [6.747, 10.754, 22.165], [9.774, 7.144, 19.506], [0.382, 1.999, 22.444], [0.84, 6.657, 17.965], [0.384, 8.999, 22.446], [1.825, 9.0, 23.976], [1.824, 2.002, 23.97], [8.222, 3.749, 23.552], [0.384, 5.498, 22.445], [4.36, 0.495, 19.244], [5.439, 2.031, 20.329], [9.382, 8.891, 18.273], [5.634, 9.003, 22.453], [8.578, 5.462, 18.505], [6.69, 6.067, 18.497], [7.791, 7.49, 19.732], [4.218, 10.752, 21.97], [2.495, 5.569, 17.53], [4.09, 7.692, 19.915], [8.221, 10.752, 23.553], [7.078, 5.5, 23.981], [1.255, 3.763, 19.847], [9.519, 2.0, 23.923], [4.268, 5.501, 23.929], [1.496, 7.249, 22.163], [5.631, 2.002, 22.454], [4.026, 9.112, 15.964], [5.468, 5.7, 20.31], [2.97, 7.248, 23.555], [2.967, 3.749, 23.554], [4.984, 7.38, 16.169], [9.464, 7.248, 21.963], [4.268, 8.999, 23.926], [1.972, 1.444, 15.368], [1.825, 5.499, 23.975], [5.975, 10.688, 18.293], [8.392, 0.527, 19.334], [8.224, 7.25, 23.554], [7.078, 9.006, 23.98], [0.27, 2.023, 20.296], [2.102, 2.151, 17.235], [8.42, 3.276, 14.795], [4.216, 7.25, 21.97], [9.52, 5.498, 23.92], [4.216, 3.75, 21.971], [1.497, 3.751, 22.158], [9.52, 8.995, 23.922], [5.587, 8.94, 20.259], [0.314, 8.816, 20.332], [3.165, 9.3, 19.313], [5.975, 4.022, 18.474], [4.555, 3.81, 19.824], [0.248, 5.427, 20.352], [6.746, 7.253, 22.17], [-0.24, 10.578, 19.495], [3.757, 0.382, 15.183], [0.883, 3.801, 17.925], [5.336, 4.944, 13.713], [3.737, 1.005, 17.296], [4.168, 6.744, 18.139], [8.065, 3.669, 12.303], [0.711, 0.724, 17.854], [5.932, 9.884, 12.454], [2.985, 2.428, 19.318], [3.081, 3.868, 16.572], [2.67, 4.666, 13.891], [2.881, 5.018, 19.54], [10.097, 7.596, 15.165], [8.094, 2.987, 19.783], [1.331, 8.812, 16.709], [3.253, 10.165, 13.289], [5.952, 3.317, 15.846], [9.234, 5.379, 16.057], [5.329, 1.187, 14.514], [5.826, 7.568, 14.331], [9.771, 1.212, 14.601]]}, "run_times": ["melt and quench of 2 cells with the learned potential PET-MAD, 64 runs (160 atoms): 2,282 to 7,462 s each on 4 vCPUs (AMD EPYC, Intel Xeon).", "r²SCAN relaxation, 126 runs (160 atoms): 100 to 864 s each on 16 vCPUs (AMD EPYC, Intel Xeon).", "HSE06 single point, 4 runs (160 atoms): 441 to 710 s each on 16 vCPUs (AMD EPYC, Intel Xeon)."]}